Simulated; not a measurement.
{"formula": "MgZn3Se4", "space_group": "P-43m", "property": "a dopant's or impurity's charge states, levels and formation energy", "of": {"defect": "Li on Zn's site"}, "series": ["Guests on Zn's site in MgZn3Se4 (P-43m)", "Li on Zn's site in different crystals"], "results": {"r²SCAN": {"method": {"name": "r²SCAN supercell at one k-point, searched from several starting structures in PBEsol, corrected for its size, and set against HSE06's band edges, with the energies of the states that are stable or nearly so from a larger supercell of 96 atoms", "program": "VASP 6.6.1 for the supercells and the alignment of the band edges, and our DFT code for the host's permittivities, gap in HSE06 and competing phases, with our own scripts for the search, the relaxations and the size correction", "known_error": "As it's run here, 23 levels of single acceptors were 0.20 eV from measured ones on average, or 48% of their mean depth, and mostly too deep. It gave no value for 1 more, which may be the harder ones. The tests of the method as it's run here weren't blind: the calculation, and our rules for which values count, were refined after results on those cases had been seen, though nothing was fitted to them. With earlier builds and no larger supercell, a blind test missed our pass mark on 15 acceptors, whose depths were 0.20 eV from measured ones on average (75% of the mean depth), and mostly too large. Localised holes have come out as much as 0.8 eV too deep, which for Zn in Ga₂O₃ was 108% of the measured depth. Formation energies were checked only for 8 interstitial 3d metals in Si, and were 0.43 eV (16%) from measured ones on average, and mostly too low.", "formation_energies": "They are VASP's, all raised by 0.02 eV, which is our DFT code's difference from it on single points at a charge of −1, each with its own elements. That is because VASP's PAW files here are lighter."}, "values": {"host_band_gap_in_HSE06_eV": 2.64, "stable_charges": [0, -1], "further_charges_may_be_stable": true, "transition_levels": [{"charges": "0/-1", "rests_on": "the carrier's orbital in the distorted cell without it, which avoids self-interaction", "above_valence_band_eV": 0.4, "below_conduction_band_eV": 2.24, "kind": "hole localised at the defect"}], "formation_energy_with_fermi_level_at_valence_band_top_eV": {"+1": 1.23, "0": 1.02, "-1": 1.42}, "formation_energy_with_fermi_level_in_mid_gap_eV": 0.1, "growth_for_these_energies": {"favours_the_defect": "most", "chemical_potentials_from_elements_at_0_K_eV": {"Li": -2.13, "Zn": -1.67}, "in_equilibrium_with": ["the phases into which the crystal would decompose, in its place", "solid ZnSe from the Materials Project", "solid MgSe₂ from the Materials Project", "solid Li₂Se from the Materials Project", "solid MgSe from the Materials Project"]}, "unpaired_electrons": {"0": 1, "-1": 0}}, "bader_charges": {"method": "Bader's partition of r²SCAN's density in our DFT code, on VASP's structures and spins, in units of e. They are usually much smaller than formal charges.", "by_the_cell's_charge": {"−1": {"guest": 0.88, "atom_that_it_replaces": 0.84, "nearest_neighbours": [{"element": "Se", "count": 4, "mean_charge": -1.18, "in_the_perfect_crystal": -1.04}]}}}, "second_code": {"method": "Our DFT code repeated the stable states in r²SCAN as single points on VASP's structures and spins, with its own PAW files and its own energies of the elements. It then searched each for a lower electronic state, with the spin free and the atoms held. The structures, the band edges, any change in a larger supercell and any hydrogen-like estimate are taken from the first calculation, so those aren't checked. For a localised carrier only the closed shell at its structure was repeated, since its energy is taken from that.", "levels_above_valence_band": {"(0/−1)": {"VASP_eV": 0.4, "difference_as_percent_of_the_gap": -0.2}}, "formation_energy_from_the_elements_in_mid_gap": {"VASP_eV": -0.38, "dft_eV": -0.36, "difference_as_percent": 5.8}, "search_by_charge": {"−1": "It found no state more than 0.05 eV lower."}}}, "HSE06": {"method": {"name": "HSE06 supercell at one k-point, with the atoms relaxed from where r²SCAN left them after a search in PBEsol, and corrected for its size, with r²SCAN's changes of energy in a larger supercell of 96 atoms", "program": "Our DFT code, after the semilocal runs in VASP 6.6.1, with our own scripts for the search, the relaxations and the size correction", "known_error": "As it's run here, 22 levels of single acceptors were 0.12 eV from measured ones on average, or 29% of their mean depth. It gave no value for 2 more, which may be the harder ones. The tests of the method as it's run here weren't blind: the calculation, and our rules for which values count, were refined after results on those cases had been seen, though nothing was fitted to them. It usually binds a localised hole less deeply than the study in r²SCAN does."}, "values": {"host_band_gap_eV": 2.64, "stable_charges": null, "transition_levels": [{"charges": "+1/-1", "above_valence_band_eV": null, "below_conduction_band_eV": null}]}}, "DD-RSH-CAM": {"method": {"name": "DD-RSH-CAM supercell at one k-point, with the atoms relaxed from where r²SCAN left them after a search in PBEsol, and corrected for its size, with r²SCAN's changes of energy in a larger supercell of 96 atoms", "program": "Our DFT code, after the semilocal runs in VASP 6.6.1, with our own scripts for the search, the relaxations and the size correction", "known_error": "As it's run here, 20 levels of single acceptors were 0.53 eV from measured ones on average, or 122% of their mean depth, and mostly too deep. We count that as a miss. It gave no value for 4 more, which may be the harder ones. The tests of the method as it's run here weren't blind: the calculation, and our rules for which values count, were refined after results on those cases had been seen, though nothing was fitted to them. Localised holes have come out over 1 eV too deep, which for Li in MgO is over 150% of the measured depth."}, "values": {"host_band_gap_eV": 3.37, "stable_charges": [1, -1], "further_charges_may_be_stable": true, "transition_levels": [{"charges": "+1/-1", "above_valence_band_eV": 0.5, "below_conduction_band_eV": 2.87}]}}}, "formation_energy_from_the_elements_in_mid_gap": {"about": "The guest comes from its element at 0 K, and any atom that it replaces returns to its own, so no compound limits their chemical potentials. The Fermi level is in the middle of HSE06's gap, and each method has its own lowest charge there. The elements have r²SCAN's structures and magnetic orders in each method, but for weak moments and moves worth under 0.05 eV, and any change that r²SCAN found in a larger supercell is added in each. Unless it's noted otherwise, the r²SCAN and rev-vdW-DF2 values are VASP's, shifted by our DFT code's difference from it on single points in r²SCAN. The HSE06 value comes from the same code and supercells as its levels, with no dispersion forces. The rev-vdW-DF2 value comes from single points in VASP on r²SCAN's structures and spins, at each charge within 0.5 eV of the lowest in r²SCAN. HSE06's and rev-vdW-DF2's formation energies haven't been checked against measurements.", "r²SCAN": {"program": "VASP, shifted towards our DFT code", "charge": -1, "energy_eV": -0.36}, "HSE06": {"program": "our DFT code", "charge": -1, "energy_eV": -0.17, "by_charge_with_fermi_level_at_valence_band_top_eV": {"−1": 1.15}}, "rev-vdW-DF2": {"program": "VASP, shifted towards our DFT code", "charge": -1, "energy_eV": -0.37}, "agreement": {"on_the_sign": "they agree", "spread_eV": 0.2, "spread_as_percent_of_the_mean_size": 67}}, "explaining_quantities": {"about": "These are for the first supercell, and the charges that came out stable, except those whose energy is only an estimate. Each functional relaxes from the last one's structure, and stops once it's predicted to gain under 8 meV more (16 in r²SCAN, after its first step), so distances may be a few hundredths of an Å off its own minimum, or still the last one's. One k-point can split bonds that should be equal, by as much as 6% for a soft centre in a narrow gap, and so a splitting of that size doesn't show a real distortion. A guest's move off its site may be false too. Orbitals are Kohn–Sham ones at the supercell's one k-point, which misses the band edges, and count from that functional's own valence-band top with no correction for the cell's charge, so they aren't transition levels. The nearest atoms needn't all be bonded.", "host_band_edges_on_r²SCAN's_structure_with_the_mean_potentials_aligned": {"r²SCAN": {"valence_band_top_eV": 0.0, "conduction_band_bottom_eV": 2.12}, "HSE06": {"valence_band_top_eV": -0.35, "conduction_band_bottom_eV": 2.29}}, "host_static_permittivity_in_r²SCAN_principal_values": [8.8, 8.8, 8.8], "r²SCAN": {"moments_and_shares": "within VASP's atomic spheres", "nearest_atoms_of_the_replaced_atom_Å": {"Se": [2.46, 2.46, 2.46, 2.46]}, "by_charge": {"0": {"nearest_atoms_Å": {"Se": [2.44, 2.45, 2.48, 2.93]}, "guest_off_its_site_Å": 0.17, "largest_move_of_a_host_atom_Å": 0.31, "percent_of_the_trapped_carrier_on_the_guest": 1}, "-1": {"no_atom_moved_in_this_functional": true, "nearest_atoms_Å": {"Se": [2.51]}, "guest_off_its_site_Å": 0.01, "largest_move_of_a_host_atom_Å": 0.06, "the_cell's_moment_μB": 0, "highest_filled_orbital": {"eV": -0.22, "percent_on_the_guest": 1}, "lowest_empty_orbital": {"eV": 3.67, "percent_on_the_guest": 0}}}}, "HSE06": {"moments_and_shares": "Hirshfeld's and Voronoi's, in our DFT code", "nearest_atoms_of_the_replaced_atom_Å": {"Se": [2.47, 2.47, 2.47, 2.47]}, "by_charge": {"+1": {"is_settled": false, "nearest_atoms_Å": {"Se": [2.37, 2.37, 2.51]}, "guest_off_its_site_Å": 0.53, "largest_move_of_a_host_atom_Å": 0.89, "the_cell's_moment_μB": 0, "highest_filled_orbital": {"eV": -0.37, "percent_on_the_guest": 2}, "lowest_empty_orbital": {"eV": 2.51, "percent_on_the_guest": 1}}, "-1": {"is_settled": false, "nearest_atoms_Å": {"Se": [2.49, 2.49, 2.49, 2.49]}, "guest_off_its_site_Å": 0.01, "largest_move_of_a_host_atom_Å": 0.05, "the_cell's_moment_μB": 0, "highest_filled_orbital": {"eV": -0.26, "percent_on_the_guest": 3}, "lowest_empty_orbital": {"eV": 4.25, "percent_on_the_guest": 0}}}}, "DD-RSH-CAM": {"moments_and_shares": "Hirshfeld's and Voronoi's, in our DFT code", "nearest_atoms_of_the_replaced_atom_Å": {"Se": [2.47, 2.47, 2.47, 2.47]}, "by_charge": {"+1": {"nearest_atoms_Å": {"Se": [2.36, 2.36, 2.49, 2.51]}, "guest_off_its_site_Å": 0.53, "largest_move_of_a_host_atom_Å": 0.9, "the_cell's_moment_μB": 0, "highest_filled_orbital": {"eV": -0.35, "percent_on_the_guest": 3}, "lowest_empty_orbital": {"eV": 3.11, "percent_on_the_guest": 1}}, "-1": {"nearest_atoms_Å": {"Se": [2.48, 2.48, 2.48, 2.48]}, "guest_off_its_site_Å": 0.01, "largest_move_of_a_host_atom_Å": 0.06, "the_cell's_moment_μB": 0, "highest_filled_orbital": {"eV": -0.23, "percent_on_the_guest": 4}, "lowest_empty_orbital": {"eV": 4.97, "percent_on_the_guest": 0}}}}}, "structure": {"host": {"relaxed_in": "r²SCAN", "relaxed_by": "our DFT code", "cell": {"a": 5.738}, "sites": [["Mg", "1a", 0, 0, 0], ["Zn", "3c", 0, 0.5, 0.5], ["Se", "4e", 0.2562, 0.2562, 0.2562]], "starting_structure": "an ordered model of a disordered alloy, made by putting other elements into a structure from the Materials Project or the Crystallography Open Database and relaxing it with the learned potential PET-OMat"}, "defect_in_r²SCAN": {"supercell_vectors_Å": [[-5.738, -5.738, 5.738], [-5.738, 5.738, 5.738], [-5.738, 0.0, -11.475]], "the_16_nearest_atoms_from_the_guest_by_charge_Å": {"0": [["Se", -1.36, -1.5, 1.36], ["Se", -1.36, 1.36, -1.51], ["Se", 1.68, 1.3, 1.3], ["Se", 1.83, -1.62, -1.62], ["Mg", 0.22, 2.76, 2.75], ["Zn", -2.71, 2.81, -0.1], ["Zn", -2.73, -0.11, 2.79], ["Zn", -2.76, -2.92, -0.02], ["Zn", -2.76, -0.01, -2.93], ["Mg", 0.13, -2.91, 2.8], ["Mg", 0.12, 2.82, -2.91], ["Zn", 3.02, 2.81, -0.04], ["Zn", 3.03, -0.03, 2.81], ["Mg", 0.05, -2.95, -2.95], ["Zn", 3.12, -3.0, 0.0], ["Zn", 3.12, -0.01, -3.0]], "-1": [["Se", -1.49, 1.42, -1.42], ["Se", 1.5, -1.43, -1.4], ["Se", -1.49, -1.43, 1.42], ["Se", 1.51, 1.41, 1.43], ["Mg", -0.02, 2.85, -2.85], ["Mg", 0.03, 2.85, 2.86], ["Zn", -2.86, 0.03, -2.85], ["Zn", -2.86, 2.86, -0.03], ["Zn", 2.87, -0.06, -2.84], ["Zn", -2.86, -0.06, 2.85], ["Mg", 0.04, -2.87, -2.85], ["Zn", 2.87, 2.85, 0.04], ["Mg", -0.02, -2.87, 2.86], ["Zn", 2.87, 0.03, 2.86], ["Zn", -2.86, -2.88, 0.05], ["Zn", 2.88, -2.88, -0.04]]}}}, "notes": {"on all the methods": ["Charges from +1 to −1 were calculated, in a supercell of 48 atoms whose images lie 9.9 Å apart. There, at one mean-value k-point, away from Γ, VASP relaxed 33 defect structures with PBEsol, and then, with r²SCAN, the best at each charge that the defect held. A relaxation stops, often at its first step in the second functional, once it is predicted to gain under 4 meV more in the first or 8 meV in the second (16 after its first step), and that gain is counted. One that runs out of steps may have up to 50 meV left. The size correction (after Kumagai and Oba) uses a static permittivity of 8.8. Of the structures in PBEsol, 20 began from random distortions, at charges of +1, 0 and −1. Where PBEsol left other forms near the best there, the lowest few were relaxed in r²SCAN too. Last, three in PBEsol began from the best structure of a nearby charge. That stage found no clearly lower state that is counted.", "Only the nearest neighbours are listed, so longer bonds may be left out.", "Every value leaves out spin–orbit coupling, which in r²SCAN narrows the host's gap by 0.12 eV (6%).", "The host was relaxed with its symmetry kept. On a coarser k-mesh that both codes took, VASP's gap with the supercell's PAW files differs from our DFT code's in HSE06 by −0.017 eV (−0.7%), and in DD-RSH-CAM by −0.040 eV (−1.2%).", "DD-RSH-CAM's share of exact exchange comes from the electronic permittivity in r²SCAN, and wasn't made self-consistent. Fitted to the screening in the random-phase approximation on r²SCAN's bands, its inverse range is 1.21 Å⁻¹.", "The search can still miss a lower structure. In 91 settled defects of a random sample, twelve further random starting structures at each charge that they held lowered the least energy at some Fermi level by over 0.1 eV in 11, in r²SCAN's first supercell. The median of those falls was 0.4 eV (17% of the gap), and the largest 1.9 eV. Counting unstable charges too, 27 of 424 states fell by over 0.1 eV. This record's values include no such further random structures.", "To scale any error here, 0.1 eV is 3.8% of this crystal's gap in HSE06. The tests and other runs of ours that the methods' notes cite mostly used earlier builds of the programs."], "on r²SCAN": ["Aligned by the mean electrostatic potential, HSE06's valence-band top lies 0.35 eV below r²SCAN's, and its conduction-band bottom 0.17 eV above r²SCAN's, whose gap is 2.12 eV with the supercell's settings. Unless it is said below, a deep level stays put while those edges move, so its depth changes by that edge's shift.", "With r²SCAN, VASP also relaxed the states that are stable or nearly so in a larger supercell, of 96 atoms whose images lie 14.1 Å apart, and corrected them likewise. That changed their energies by −0.04 eV at +1, −0.06 eV at 0 with the hole trapped and −0.01 eV at −1. The results include those changes, while the structures and the relaxation that follows a capture are the first cell's. Any other charge takes the change of the nearest one that was repeated without a trapped carrier. Counting from the valence-band top, the first cell alone gave (0/−1) at 0.35 eV.", "At the level (0/−1) the hole is localised on a single Se (one with 1 Li, 1 Mg and 2 Zn neighbours). Its energy is taken from the orbital that it empties, in the distorted cell with that orbital filled, since r²SCAN would spread it out, and moves with the valence-band top from r²SCAN to HSE06. It isn't known whether the defect can turn positive, since no starting structure put a second hole into the first one's distortion.", "At a charge of −1, it has 4 Se at 2.50 Å, where Zn had 4 Se at 2.46 Å. At a charge of 0 the defect has the localised hole. 58% of its orbital is on one Se. The Se's 2 bonds to Zn, of 2.42 Å, lengthen by 0.06 Å, its bond to Li, of 2.50 Å, lengthens by 0.43 Å, and its bond to Mg, of 2.51 Å, lengthens by 0.09 Å. The Se moves 0.30 Å relative to those neighbours.", "At a charge of +1 it or the atoms near it can rearrange, but the best such structure that was found misses being stable by 0.21 eV where it comes nearest: it has 4 Se at 2.38 to 2.52 Å, where Zn had 4 Se at 2.46 Å, and lies 0.5 Å off the site, and 2 Se atoms have moved 0.8 to 0.9 Å off their sites, and two Se have formed a bond of 2.43 Å.", "These energies put the crystal 14 meV per atom above its competing phases of other formulas, which is within the functional's error, so it is taken as level with them, which narrows the chemical potentials' range or fixes them.", "The following capture's numbers are only for information, and aren't settled, since the carrier is loosely trapped, and in an earlier test in GaN such a one's emission came out 0.8 eV too low, or 23% of its gap. At a charge of 0 the defect can capture an electron from the conduction-band bottom, which frees 2.24 eV. The atoms then move, by 3.6 amu^½ Å in mass-weighted distance, and give 0.49 eV to phonons, so the emission peaks at 1.75 eV. Of that relaxation, 0.11 eV is the correction for the cell's size, mostly for the ions' polarisation beyond it. The motion and its forces are only those within the cell. By the forces that set off that motion, the phonons' mean energy is 26 meV, and so the Huang–Rhys factor is 19. That makes the band 0.27 eV wide at half its height in the cold, and 0.39 eV at 300 K. The two states' parabolas cross 1.5 eV up, which is the classical barrier to capture without light. Any error in HSE06's gap passes into these energies.", "With the Fermi level less than 1.22 eV below the conduction-band bottom its energy is below zero, so it would form until it had pushed the Fermi level back.", "In GaN, two holes that spread as far over their neighbours as this one still came out about 0.2 eV too deep, or 6% of its gap, in the larger supercell. HSE06 often makes so wide a gap too narrow, by a few tenths of an eV or, in the widest, by over 2 eV, so levels may lie further from one edge or both than is given, and one just inside the true gap may be missed. The edges' error also passes into the formation energies of charged states, and of those with a shallow or localised carrier.", "The chemical potentials rest on energies at 0 K in r²SCAN, by our DFT code, of the elements, the host and any competing phases, each relaxed within its symmetry and searched for lower magnetic states in small cells. Those phases were picked from lists of known and predicted crystals by earlier calculations and learned potentials' estimates, so one may have been missed. Unmeasured cells that seem to be only the host with a little of the guest weren't counted."], "on HSE06": ["Our DFT code then relaxed the perfect cell and four of the defect's structures in HSE06, on the same lattice. The perfect cell's atoms moved by up to 0.01 Å, which gained 0.00 eV, and the defect's structures were given the same moves beforehand. The valence-band top and the gap of 2.64 eV are HSE06's by our DFT code for the crystal's own cell, whose atoms were relaxed likewise, but on a k-mesh and with its symmetry kept. That hardly changed the gap.", "At each structure's end our DFT code searched for a lower electronic state, with the net spin free. The atoms were held in that search, so it can miss a state that is lower only once they have moved. For the states that count it found none more than 0.03 eV lower.", "With r²SCAN, VASP also relaxed the states that are stable or nearly so in a larger supercell, of 96 atoms whose images lie 14.1 Å apart, and corrected them likewise. That changed their energies by −0.04 eV at +1, −0.06 eV at 0 and −0.01 eV at −1. HSE06 wasn't run in that cell, and its energies at those charges are given the same changes. Any other charge takes the change of the nearest one that was repeated without a trapped carrier. Where its own hole is spread and not trapped, that state takes the change of the one without it.", "As the Fermi level rises through the gap, the defect's charge seems to go from +1 to −1. (+1/−1) isn't settled: at a charge of 0, the study in r²SCAN, with self-interaction taken out, traps its hole, and the hybrid binds it less than that study does, and by under 0.6 eV if at all, starting from a structure from that study. Whatever that state's energy, the charges +1 and −1 cross 0.19 eV above the valence-band top and 2.45 eV below the conduction-band bottom, so the acceptor level is at least that deep. The charge of +1 may not be stable at all, since the state at a charge of 0 may lie lower.", "Counting from the valence-band top, the study from r²SCAN's energies, in the same gap, has (0/−1) at 0.40 eV. That study's energy at a charge of 0 isn't plain r²SCAN's, whose self-interaction tends to spread a carrier. The trapped hole's energy is taken from its orbital, as calculated in the same structure without that carrier.", "At a charge of −1, it has 4 Se at 2.49 Å, where Zn had 4 Se at 2.47 Å. At a charge of +1, it has 4 Se at 2.37 to 2.51 Å, where Zn had 4 Se at 2.47 Å, and lies 0.5 Å off the site, and 2 Se atoms have moved 0.9 Å off their sites, and two Se have formed a bond of 2.39 Å.", "The defect's own relaxation in HSE06 gained 0.01 eV at +1 and 0.01 eV at −1. With self-interaction taken out, the study in r²SCAN traps a hole 0.40 eV from the valence-band top, at a charge of 0. Methods can differ by half an eV or more on such a carrier, even on one structure.", "These further numbers aren't settled. A state at a charge of 0 isn't counted, since a carrier is bound less than in r²SCAN with its self-interaction taken out. If it is counted, then by HSE06's own states, at +1, 0 and −1, the metastable (0/−1) lies 0.06 eV above the valence-band top.", "No starting structure put a second hole into the first one's distortion, so a state with two may lie lower than any here, which would deepen its level or add one.", "HSE06 often makes so wide a gap too narrow, by a few tenths of an eV or, in the widest, by over 2 eV, so levels may lie further from one edge or both than is given, and one just inside the true gap may be missed.", "This Li has no valence electron left to give once the defect's charge is −1, so at +1 the further holes are on the host's atoms."], "on DD-RSH-CAM": ["Our DFT code then relaxed the perfect cell and four of the defect's structures in DD-RSH-CAM, on the same lattice. The perfect cell's atoms moved by up to 0.02 Å, which gained 0.04 eV, and the defect's structures were given the same moves beforehand. The valence-band top and the gap of 3.37 eV are DD-RSH-CAM's by our DFT code for the crystal's own cell, whose atoms were relaxed likewise, but on a k-mesh and with its symmetry kept. That widened the gap by 0.01 eV. DD-RSH-CAM's share of exact exchange falls from 100% at short range to 17% at long range, which is the inverse of the crystal's electronic permittivity, and is half way between at 0.4 Å.", "At each structure's end our DFT code searched for a lower electronic state, with the net spin free. The atoms were held in that search, so it can miss a state that is lower only once they have moved. For the states that count it found none more than 0.03 eV lower.", "With r²SCAN, VASP also relaxed the states that are stable or nearly so in a larger supercell, of 96 atoms whose images lie 14.1 Å apart, and corrected them likewise. That changed their energies by −0.04 eV at +1, −0.06 eV at 0 and −0.01 eV at −1. DD-RSH-CAM wasn't run in that cell, and its energies at those charges are given the same changes. Any other charge takes the change of the nearest one that was repeated without a trapped carrier. Where its own hole is spread and not trapped, that state takes the change of the one without it.", "As the Fermi level rises through the gap, the defect's charge goes from +1 to −1. (+1/−1) lies 0.50 eV above the valence-band top and 2.87 eV below the conduction-band bottom. It takes more than one electron at once (negative U), and there the charge 0 lies 0.14 eV higher.", "Counting from the valence-band top, the study from r²SCAN's energies, in HSE06's gap of 2.6 eV, has (0/−1) at 0.40 eV. That puts (0/−1) 2.24 eV below HSE06's conduction-band bottom. That study's energy at a charge of 0 isn't plain r²SCAN's, whose self-interaction tends to spread a carrier. The trapped hole's energy is taken from its orbital, as calculated in the same structure without that carrier.", "At a charge of −1, it has 4 Se at 2.48 Å, where Zn had 4 Se at 2.47 Å. At a charge of +1, it has 4 Se at 2.36 to 2.51 Å, where Zn had 4 Se at 2.47 Å, and lies 0.5 Å off the site, and 2 Se atoms have moved 0.9 Å off their sites, and two Se have formed a bond of 2.36 Å.", "The defect's own relaxation in DD-RSH-CAM gained 0.03 eV at +1, 0.02 eV at 0 and 0.02 eV at −1. With self-interaction taken out, the study in r²SCAN traps a hole 0.40 eV from the valence-band top, at a charge of 0. Methods can differ by half an eV or more on such a carrier, even on one structure.", "The following capture's numbers are only for information, and aren't settled, since one of its two states isn't counted as stable. At a charge of 0 the defect can capture an electron from the conduction-band bottom, which frees 3.01 eV. The atoms then move, by 3.9 amu^½ Å in mass-weighted distance, and give 0.58 eV to phonons, so the emission peaks at 2.43 eV. Of that relaxation, 0.13 eV is the correction for the cell's size, mostly for the ions' polarisation beyond it. The motion and its forces are only those within the cell. By the forces that set off that motion, the phonons' mean energy is 26 meV, and so the Huang–Rhys factor is 22. That makes the band 0.29 eV wide at half its height in the cold, and 0.42 eV at 300 K. The two states' parabolas cross 2.5 eV up, which is the classical barrier to capture without light. Any error in DD-RSH-CAM's gap passes into these energies. This capture is at the level (0/−1), 0.36 eV above the valence-band top and 3.01 eV below the conduction-band bottom. That isn't among the levels above, since the state at a charge of 0 misses being stable by 0.14 eV where it comes nearest. In that state, with one unpaired electron and 62% of the atoms' spin on one Se, it has 4 Se at 2.42 to 2.92 Å, where Zn had 4 Se at 2.47 Å.", "No starting structure put a second hole into the first one's distortion, so a state with two may lie lower than any here, which would deepen its level or add one.", "This Li has no valence electron left to give once the defect's charge is −1, so at +1 the further holes are on the host's atoms."]}, "run_times": ["HSE06 single point, with a search for lower states, in our DFT code (48 atoms): 133 s on 8 vCPUs (AMD EPYC).", "HSE06 relaxation, with a search for lower states, in our DFT code, 5 runs (48 atoms): 66 to 1,291 s each on 8 vCPUs (AMD EPYC, Intel Xeon).", "HSE06 band edges of the host in our DFT code (8 atoms): 8 s on 16 vCPUs (AMD EPYC).", "HSE06 relaxation of the host's own cell in our DFT code (8 atoms): 14 s on 8 vCPUs (AMD EPYC).", "HSE06 band edges of the host in our DFT code (8 atoms): 13 s on 8 vCPUs (AMD EPYC).", "DD-RSH-CAM single point, with a search for lower states, in our DFT code, 2 runs (48 atoms): 112 to 152 s each on 8 vCPUs (AMD EPYC).", "DD-RSH-CAM relaxation, with a search for lower states, in our DFT code, 5 runs (48 atoms): 115 to 2,027 s each on 8 vCPUs (AMD EPYC, Intel Xeon).", "DD-RSH-CAM band edges of the host in our DFT code (8 atoms): 13 s on 16 vCPUs (AMD EPYC).", "DD-RSH-CAM relaxation of the host's own cell in our DFT code (8 atoms): 32 s on 8 vCPUs (Intel Xeon).", "DD-RSH-CAM band edges of the host in our DFT code (8 atoms): 18 s on 8 vCPUs (Intel Xeon).", "HSE06 single point of a reference in our DFT code, 2 runs (1 to 2 atoms): 7 to 15 s each on 8 vCPUs (AMD EPYC).", "r²SCAN single point, with a search for lower states, in our DFT code, 3 runs (48 atoms): 35 to 91 s each on 8 vCPUs (AMD EPYC, Intel Xeon).", "r²SCAN single point of a reference in our DFT code, 2 runs (1 to 2 atoms): 2 to 4 s each on 8 vCPUs (AMD EPYC)."]}